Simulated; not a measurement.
{"formula": "AuScS2", "space_group": "R3m", "property": "second-order optical susceptibility", "method": {"name": "r²SCAN perturbation theory to third order, for the electrons at low frequency with the ions held", "program": "The DFT code, with our own scripts for the figures over directions", "known_error": "In our tests on CdTe, ZnGeP₂, GaAs and ZnO, whose gaps in r²SCAN are under 1.5 eV, the largest entries were 1.2, 1.2, 1.35 and 3.2 times those measured with infrared light (ZnO's by Zu et al., arXiv:2304.14532), and a smaller entry was far rougher."}, "notes": ["The response has local fields but no excitons, and keeps r²SCAN's own gap, which is about 0.9 eV on its k-mesh, though a mesh can miss the band edges.", "d is half of χ⁽²⁾, in Voigt's notation with x along a and z along c. Symmetry, and Kleinman's at low frequency, gives the entries that aren't listed, and all change sign in the inverted crystal.", "A powder's d is Kurtz and Perry's root mean square over orientations, which ignores phase matching. The largest d is a size, without its sign.", "The values leave out spin–orbit coupling."], "caution": "Some of these results are doubtful; see the notes after them.", "structure": {"cell": {"a": 3.737, "c": 20.407}, "sites": [["Au", "3a", 0, 0, 0], ["Sc", "3a", 0, 0, 0.1524], ["S", "3a", 0, 0, 0.4129], ["S", "3a", 0, 0, 0.886]], "relaxed_in": "r²SCAN", "starting_structure": "a guess, made by putting other elements into another crystal's structure, and relaxing or resizing it with learned potentials"}, "values": {"powder_d_pm_per_V": 30.4, "largest_d_with_pump_and_harmonic_polarised_alike_pm_per_V": 41.2, "light_polarised_for_that_d": "along c", "d_pm_per_V": {"d33": -41.2, "d31": -20.5, "d22": 2.85}, "refractive_indices_for_light_polarised": {"across c": 3.017, "along c": 3.384}, "miller_ratio_pm_per_V": 0.043}, "ground_state": {"method": "r²SCAN", "program": "dft", "energy_above_hull_meV_per_atom": 162, "magnetic_order": "none"}, "notes_on_the_results": {"notes": ["Miller's ratio is the powder's d over the cube of the mean linear susceptibility. The run bounds its own numerical error at 0.01 pm/V in an entry of d.", "A vibration at Γ is imaginary, at 78i cm⁻¹, so in r²SCAN the crystal would distort, unless zero-point motion or heat holds it. The values are for the structure as it stands.", "The remaining notes are on the crystal's structure and ground state.", "Learned potentials relaxed some other structures of this formula and put them higher, and DFT didn't calculate them, so one may still be lower.", "At its size, the gap in r²SCAN is typically 20 to 40% too narrow, by our tests, and can be under half the real one."]}, "run_times": {"this_property": ["r²SCAN DFPT Raman tensors and χ⁽²⁾ with their ground state (4 atoms, 6×6×6 k-mesh, 11×11×11 k-mesh for the density and further k-points of its own for the field's response): 79 s on 16 vCPUs (Intel Xeon)."]}}